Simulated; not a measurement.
{"formula": "MnPd7As2", "space_group": "I4/mmm", "property": "magnetic moments under pressure", "method": {"name": "r²SCAN, from cells of slightly less and more volume with the shape and atoms relaxed, at 0 K", "program": "dft", "known_error": "In our tests of r²SCAN on three strongly magnetic metals, the net moment's fall with pressure was within 12% of the measured one in two of them, but three times too small in YFe₂, and in 29 crystals whose d ln m/d ln V was 1 or more, another meta-GGA found no magnetic order in half, and typically differed by a factor of two in the rest."}, "notes": ["The remaining notes are on the crystal's structure and ground state.", "r²SCAN can give a metal moments that are too large, or that the real one lacks, and can choose the wrong order."], "values": {"log_moment_slope_with_log_volume": 0.17, "hydrostatic_bulk_modulus_GPa": 154}, "structure": {"cell": {"a": 3.989, "c": 20.085}, "sites": [["Mn", "2a", 0, 0, 0], ["Pd", "2b", 0, 0, 0.5], ["Pd", "4d", 0, 0.5, 0.25], ["Pd", "8g", 0, 0.5, 0.0971], ["As", "4e", 0, 0, 0.3301]], "relaxed_in": "r²SCAN", "starting_structure": "a calculated one from the Alexandria database"}, "ground_state": {"method": "r²SCAN", "program": "dft", "energy_above_hull_meV_per_atom": 19, "magnetic_order": "ferromagnetic"}, "notes_on_the_results": {"notes": ["With 2% less and more volume (steps of 0.02 in ln V), and the shape and atoms relaxed, in the same magnetic order, the pressure changes by +3.24 and −2.92 GPa, which is a bulk modulus of 154 GPa. Each 1% of volume changes a by 0.32% and c by 0.36%.", "The integral of the spin density's size, which is 0.51 μB per atom, changes by −0.35% when squeezed and by +0.33% when stretched, so d ln m/d ln V is 0.17. The net moment changes by −0.023 and +0.022 μB per formula unit."]}, "run_times": {"this_property": ["r²SCAN relaxation in a fixed cell, 5 runs (10 atoms, 675 k-points, spin-polarised): from 14 s (2 steps) to 26 s (3 steps) on 16 vCPUs (AMD EPYC), summing to 97 s."]}}